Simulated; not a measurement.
{"formula": "Bi2Te3", "space_group": "R-3m", "property": "a dopant's or impurity's charge states, levels and formation energy", "of": {"defect": "S on Te's site", "site": ["Te", "6c", 0, 0, 0.2137]}, "series": ["Guests on Te's site in Bi2Te3 (R-3m)", "S on Te's site in different crystals"], "results": {"r²SCAN+rVV10": {"method": {"name": "r²SCAN+rVV10 supercell at one k-point, searched from several starting structures in PBEsol, corrected for its size, and set against HSE06's band edges, with the energies of the states that are stable or nearly so from a larger supercell of 95 atoms at four k-points", "program": "VASP 6.6.1 for the supercells and the alignment of the band edges, and our DFT code for the host's permittivities, gap in HSE06 and competing phases, with our own scripts for the search, the relaxations and the size correction", "known_error": "As it's run here, against 16 measured levels of s and p elements on a site (12 in Si or Ge), this method was 0.09 eV off on average, or 7% of the gap (34% at worst), where guessing mid-gap is 31% off. That passed our mark. It gave no value for 2 more. For impurities of all sorts it missed our pass mark in Ge, since it lacked over a fifth of the levels and it often mistook the change from one guest to another: 29 levels were 24% of the gap off on average, and mostly too high. The tests of the method as it's run here weren't blind: the calculation, and our rules for which values count, were refined after results on those cases had been seen, though nothing was fitted to them. Formation energies were checked only for 8 interstitial 3d metals in Si, and were 0.43 eV (16%) from measured ones on average, and mostly too low.", "formation_energies": "They are VASP's, all lowered by 0.01 eV, which is our DFT code's difference from it on single points at a charge of 0, each with its own elements. That is because VASP's PAW files here are lighter."}, "values": {"host_band_gap_in_HSE06_eV": 0.84, "stable_charges": [0], "transition_levels": [], "formation_energy_with_fermi_level_at_valence_band_top_eV": {"0": 0.35}, "formation_energy_with_fermi_level_in_mid_gap_eV": 0.35, "growth_for_these_energies": {"favours_the_defect": "most", "chemical_potentials_from_elements_at_0_K_eV": {"S": -0.35, "Te": 0.0}, "in_equilibrium_with": ["solid Bi₂Te₂S from the Materials Project"]}}, "bader_charges": {"method": "Bader's partition of r²SCAN+rVV10's density in our DFT code, on VASP's structures and spins, in units of e. They are usually much smaller than formal charges.", "by_the_cell's_charge": {"0": {"guest": -0.82, "atom_that_it_replaces": -0.42, "nearest_neighbours": [{"element": "Bi", "count": 3, "mean_charge": 0.88, "in_the_perfect_crystal": 0.74}]}}}, "second_code": {"method": "Our DFT code repeated the stable states in r²SCAN+rVV10 as single points on VASP's structures and spins, with its own PAW files and its own energies of the elements. It then searched each for a lower electronic state, with the spin free and the atoms held. The structures, the band edges, any change in a larger supercell and any hydrogen-like estimate are taken from the first calculation, so those aren't checked.", "formation_energy_from_the_elements_in_mid_gap": {"VASP_eV": 0.01, "dft_eV": 0.0}, "search_by_charge": {"0": "It found no state more than 0.05 eV lower."}}}, "HSE06": {"method": {"name": "HSE06 supercell at one k-point, with the atoms relaxed from where r²SCAN+rVV10 left them after a search in PBEsol, and corrected for its size, with r²SCAN+rVV10's changes of energy in a larger supercell of 95 atoms at four k-points", "program": "Our DFT code, after the semilocal runs in VASP 6.6.1, with our own scripts for the search, the relaxations and the size correction", "known_error": "As it's run here, against 18 measured levels of s and p elements on a site (13 in Si or Ge), this method was 0.08 eV off on average, or 9% of the gap (36% at worst), and mostly too high, where guessing mid-gap is 32% off. That passed our mark. For impurities of all sorts it missed our pass mark in Ge, since it lacked over a fifth of the levels and it often mistook the change from one guest to another: 30 levels were 24% of the gap off on average, and mostly too high. The tests of the method as it's run here weren't blind: the calculation, and our rules for which values count, were refined after results on those cases had been seen, though nothing was fitted to them."}, "values": {"host_band_gap_eV": 0.86, "stable_charges": [0], "transition_levels": []}}, "DD-RSH-CAM": {"method": {"name": "DD-RSH-CAM supercell at one k-point, with the atoms relaxed from where r²SCAN+rVV10 left them after a search in PBEsol, and corrected for its size, with r²SCAN+rVV10's changes of energy in a larger supercell of 95 atoms at four k-points", "program": "Our DFT code, after the semilocal runs in VASP 6.6.1, with our own scripts for the search, the relaxations and the size correction", "known_error": "As it's run here, against 16 measured levels of s and p elements on a site (13 in Si or Ge), this method was 0.10 eV off on average, or 10% of the gap (42% at worst), and mostly too high, where guessing mid-gap is 31% off. That passed our mark. It gave no value for 2 more. For impurities of all sorts it missed our pass mark in Ge, since it lacked over a fifth of the levels and it often mistook the change from one guest to another: 30 levels were 23% of the gap off on average, and mostly too high. The tests of the method as it's run here weren't blind: the calculation, and our rules for which values count, were refined after results on those cases had been seen, though nothing was fitted to them."}, "values": {"host_band_gap_eV": 0.7, "stable_charges": [0], "transition_levels": []}}}, "formation_energy_from_the_elements_in_mid_gap": {"about": "The guest comes from its element at 0 K, and any atom that it replaces returns to its own, so no compound limits their chemical potentials. The Fermi level is in the middle of HSE06's gap, and each method has its own lowest charge there. The elements have r²SCAN's structures and magnetic orders in each method, but for weak moments and moves worth under 0.05 eV, and any change that r²SCAN found in a larger supercell is added in each. Unless it's noted otherwise, the r²SCAN and rev-vdW-DF2 values are VASP's, shifted by our DFT code's difference from it on single points in r²SCAN. The HSE06 value comes from the same code and supercells as its levels, with no dispersion forces. The rev-vdW-DF2 value comes from single points in VASP on r²SCAN's structures and spins, at each charge within 0.5 eV of the lowest in r²SCAN. HSE06's and rev-vdW-DF2's formation energies haven't been checked against measurements.", "r²SCAN+rVV10": {"program": "VASP, shifted towards our DFT code", "charge": 0, "energy_eV": 0.0}, "HSE06": {"program": "our DFT code", "charge": 0, "energy_eV": 0.07, "by_charge_with_fermi_level_at_valence_band_top_eV": {"0": 0.07}}, "rev-vdW-DF2": {"program": "VASP, shifted towards our DFT code", "charge": 0, "energy_eV": -0.06}, "agreement": {"on_the_sign": "too near zero to tell", "spread_eV": 0.13}}, "explaining_quantities": {"about": "These are for the first supercell, and the charges that came out stable, except those whose energy is only an estimate. Each functional relaxes from the last one's structure, and stops once it's predicted to gain under 8 meV more (16 in r²SCAN, after its first step), so distances may be a few hundredths of an Å off its own minimum, or still the last one's. One k-point can split bonds that should be equal, by as much as 6% for a soft centre in a narrow gap, and so a splitting of that size doesn't show a real distortion. A guest's move off its site may be false too. Orbitals are Kohn–Sham ones at the supercell's one k-point, which misses the band edges, and count from that functional's own valence-band top with no correction for the cell's charge, so they aren't transition levels. The nearest atoms needn't all be bonded.", "host_band_edges_on_r²SCAN+rVV10's_structure_with_the_mean_potentials_aligned": {"r²SCAN+rVV10": {"valence_band_top_eV": 0.0, "conduction_band_bottom_eV": 0.66}, "HSE06": {"valence_band_top_eV": -0.18, "conduction_band_bottom_eV": 0.66}}, "host_static_permittivity_in_r²SCAN_principal_values": [23.5, 102.9, 102.9], "r²SCAN+rVV10": {"moments_and_shares": "within VASP's atomic spheres", "nearest_atoms_of_the_replaced_atom_Å": {"Bi": [3.05, 3.08, 3.11], "Te": [3.75, 3.81]}, "by_charge": {"0": {"nearest_atoms_Å": {"Bi": [2.77, 2.77, 2.79], "Te": [4.1, 4.12]}, "guest_off_its_site_Å": 0.44, "largest_move_of_a_host_atom_Å": 0.11, "the_cell's_moment_μB": 0, "highest_filled_orbital": {"eV": -0.32, "percent_on_the_guest": 1}, "lowest_empty_orbital": {"eV": 1.11, "percent_on_the_guest": 2}}}}, "HSE06": {"moments_and_shares": "Hirshfeld's and Voronoi's, in our DFT code", "nearest_atoms_of_the_replaced_atom_Å": {"Bi": [3.05, 3.07, 3.09]}, "by_charge": {"0": {"nearest_atoms_Å": {"Bi": [2.75, 2.76, 2.77]}, "guest_off_its_site_Å": 0.48, "largest_move_of_a_host_atom_Å": 0.11, "the_cell's_moment_μB": 0, "highest_filled_orbital": {"eV": -0.31, "percent_on_the_guest": 1}, "lowest_empty_orbital": {"eV": 1.38, "percent_on_the_guest": 3}}}}, "DD-RSH-CAM": {"moments_and_shares": "Hirshfeld's and Voronoi's, in our DFT code", "nearest_atoms_of_the_replaced_atom_Å": {"Bi": [3.05, 3.08, 3.11], "Te": [3.75, 3.81]}, "by_charge": {"0": {"nearest_atoms_Å": {"Bi": [2.76, 2.76, 2.78], "Te": [4.17, 4.19]}, "guest_off_its_site_Å": 0.48, "largest_move_of_a_host_atom_Å": 0.11, "the_cell's_moment_μB": 0, "highest_filled_orbital": {"eV": -0.34, "percent_on_the_guest": 1}, "lowest_empty_orbital": {"eV": 1.2, "percent_on_the_guest": 3}}}}}, "structure": {"host": {"relaxed_in": "r²SCAN+rVV10", "relaxed_by": "our DFT code", "cell": {"a": 4.395, "c": 31.38}, "sites": [["Bi", "6c", 0, 0, 0.3984], ["Te", "3a", 0, 0, 0], ["Te", "6c", 0, 0, 0.2137]], "starting_structure": "a measured one from the Crystallography Open Database"}, "defect_in_r²SCAN+rVV10": {"supercell_vectors_Å": [[-10.987, 3.806, 0.0], [-2.197, 6.344, -10.46], [-2.197, -8.881, -10.46]], "the_16_nearest_atoms_from_the_guest_by_charge_Å": {"0": [["Bi", 2.09, -1.23, 1.32], ["Bi", -0.01, 2.43, 1.34], ["Bi", -2.12, -1.24, 1.32], ["Te", 2.14, 1.18, -3.3], ["Te", -2.2, 1.16, -3.29], ["Te", -0.03, -2.57, -3.27], ["Te", 2.19, 1.25, 3.4], ["Te", -2.23, 1.25, 3.39], ["Te", -0.03, -2.58, 3.38], ["Te", -2.16, -3.76, -0.45], ["Te", -4.36, 0.02, -0.44], ["Te", 4.36, 0.01, -0.43], ["Te", 2.19, -3.77, -0.44], ["Te", -2.18, 3.78, -0.43], ["Te", 2.19, 3.77, -0.43], ["Bi", 4.39, 2.52, 1.31]]}}}, "notes": {"on all the methods": ["Charges from +2 to −2 were calculated, in a supercell of 50 atoms whose images lie 11.6 Å apart. There, at one mean-value k-point, away from Γ, VASP relaxed 56 defect structures with PBEsol, and then, with r²SCAN+rVV10, the best at each charge that the defect held. A relaxation stops, often at its first step in the second functional, once it is predicted to gain under 4 meV more in the first or 8 meV in the second (16 after its first step), and that gain is counted. One that runs out of steps may have up to 50 meV left. The size correction (after Kumagai and Oba) uses a static permittivity of 23 to 103 by axis. Of the structures in PBEsol, 4 began from random distortions on the reported site, at a charge of 0. Where PBEsol left other forms near the best there, the lowest few were relaxed in r²SCAN+rVV10 too. Last, four in PBEsol began from the best structure of a nearby charge. That stage found no clearly lower state that is counted. Each of two sites of Te had its own search through the charges. The numbers here are for the site Te2, on which the defect costs least in r²SCAN+rVV10, to within 0.1 eV, in mid-gap.", "The levels on the other site are only for information, and are from r²SCAN+rVV10's energies in the first supercell, counted from HSE06's valence-band top. On Te1 it costs 0.05 eV less in mid-gap, and has no level in the gap.", "An electron that might trap itself beside it wasn't sought.", "Only the nearest neighbours are listed, so longer bonds may be left out.", "An element's sites are numbered in the order in which the structure lists them.", "Every value leaves out spin–orbit coupling, which in r²SCAN+rVV10 narrows the host's gap by 0.60 eV (88%).", "The host was relaxed with its symmetry kept. On a coarser k-mesh that both codes took, VASP's gap with the supercell's PAW files differs from our DFT code's in HSE06 by −0.060 eV (−7.1%), and in DD-RSH-CAM by −0.023 eV (−3.4%). The conduction-band bottom is set by our DFT code's gap, so depths below it from VASP's cells would change by as much against VASP's own.", "DD-RSH-CAM's share of exact exchange comes from the electronic permittivity in r²SCAN, and wasn't made self-consistent. Fitted to the screening in the random-phase approximation on r²SCAN's bands, its inverse range is 1.16 Å⁻¹.", "Spin–orbit coupling closes the host's gap in r²SCAN, or nearly does, and may invert its bands, so that gap's change may understate how far the edges move.", "The search can still miss a lower structure. In 91 settled defects of a random sample, twelve further random starting structures at each charge that they held lowered the least energy at some Fermi level by over 0.1 eV in 11, in r²SCAN's first supercell. The median of those falls was 0.4 eV (17% of the gap), and the largest 1.9 eV. Counting unstable charges too, 27 of 424 states fell by over 0.1 eV. This record's values include no such further random structures.", "To scale any error here, 0.1 eV is 12% of this crystal's gap in HSE06. The tests and other runs of ours that the methods' notes cite mostly used earlier builds of the programs."], "on r²SCAN+rVV10": ["Aligned by the mean electrostatic potential, HSE06's valence-band top lies 0.18 eV below r²SCAN+rVV10's, and its conduction-band bottom level with r²SCAN+rVV10's, whose gap is 0.66 eV with the supercell's settings. Unless it is said below, a deep level stays put while those edges move, so its depth changes by that edge's shift.", "With r²SCAN+rVV10, VASP also relaxed the states that are stable or nearly so in a larger supercell, of 95 atoms whose images lie 15.2 Å apart, and corrected them likewise. That changed their energies by −0.10 eV at 0. In that cell they and the perfect crystal were last relaxed with four k-points in place of one, which by itself changed their energies by up to 0.06 eV. The results include those changes, while the structures are the first cell's. Any other charge takes the change of the nearest one that was repeated. Counting from the valence-band top, the first cell alone gave no level in the gap. A still larger cell might move the formation energy by up to as much again, either way.", "The defect is neutral at every Fermi level, with no level in the gap. No positive state was found to be stable in the gap (though the crossing (+2/0) lies only 0.30 eV inside the valence band). No negative state was found to be stable in the gap (though the crossing (0/−2) lies only 0.48 eV inside the conduction band).", "At a charge of 0, it has 3 Bi at 2.78 Å, where Te had 3 Bi at 3.06 Å, and lies 0.4 Å off the site.", "At a charge of +2 it or the atoms near it can rearrange, but the best such structure that was found misses being stable by 0.60 eV where it comes nearest: it has 1 Te at 2.43 Å and 2 Bi at 2.96 to 3.05 Å, where Te had 3 Bi at 3.06 Å (of which 1 Bi is now 4.07 Å away), and lies 0.8 Å off the site, and one Te atom has moved 0.7 Å towards the defect's site.", "At a charge of −2, where it isn't stable, the last carriers may be the band's own, which only so small a cell holds near the defect.", "The chemical potentials rest on energies at 0 K in r²SCAN+rVV10, by our DFT code, of the elements, the host and any competing phases, each relaxed within its symmetry and searched for lower magnetic states in small cells. Those phases were picked from lists of known and predicted crystals by earlier calculations and learned potentials' estimates, so one may have been missed. Unmeasured cells that seem to be only the host with a little of the guest weren't counted.", "The formation energy depends only on the difference between the two chemical potentials, and other pairs may give the same."], "on HSE06": ["Our DFT code then relaxed the perfect cell and three of the defect's structures in HSE06, on the same lattice but without dispersion forces. The perfect cell's atoms moved by up to 0.03 Å, which gained 0.03 eV, and the defect's structures were given the same moves beforehand. The valence-band top and the gap of 0.86 eV are HSE06's by our DFT code for the crystal's own cell, whose atoms were relaxed likewise, but on a k-mesh and with its symmetry kept. That widened the gap by 0.02 eV.", "At each structure's end our DFT code searched for a lower electronic state, with the net spin free. The atoms were held in that search, so it can miss a state that is lower only once they have moved. For the states that count it found none more than 0.03 eV lower.", "With r²SCAN+rVV10, VASP also relaxed the states that are stable or nearly so in a larger supercell, of 95 atoms whose images lie 15.2 Å apart, and corrected them likewise. That changed their energies by −0.10 eV at 0. In that cell they and the perfect crystal were last relaxed with four k-points in place of one, which by itself changed their energies by up to 0.06 eV. HSE06 wasn't run in that cell, and its energies at those charges are given the same changes. Any other charge takes the change of the nearest one that was repeated.", "The defect is neutral at every Fermi level, with no level found in the gap. No positive state was found to be stable in the gap (though the crossing (+2/0) lies only 0.20 eV inside the valence band). No negative state was found to be stable in the gap (though the crossing (0/−2) lies only 0.49 eV inside the conduction band).", "Counting from the valence-band top, the study from r²SCAN+rVV10's energies, in HSE06's gap of 0.84 eV on r²SCAN's structure, has no level in the gap.", "At a charge of 0, it has 3 Bi at 2.76 Å, where Te had 3 Bi at 3.05 Å, and lies 0.5 Å off the site.", "At a charge of +2 it can rearrange, but the best such structure that was found misses being stable by 0.40 eV where it comes nearest: it has 1 Te at 2.43 Å and 2 Bi at 2.95 to 3.02 Å, where Te had 3 Bi at 3.05 Å (of which 1 Bi is now 4.13 Å away), and lies 0.8 Å off the site, and one Te atom has moved 0.8 Å towards the defect's site.", "The defect's own relaxation in HSE06 gained 0.04 eV at +2, 0.01 eV at 0 and 0.02 eV at −2."], "on DD-RSH-CAM": ["Our DFT code then relaxed the perfect cell and three of the defect's structures in DD-RSH-CAM, on the same lattice but without dispersion forces. The perfect cell's atoms hardly moved. The valence-band top and the gap of 0.70 eV are DD-RSH-CAM's by our DFT code for the crystal's own cell, whose atoms were relaxed likewise, but on a k-mesh and with its symmetry kept. That hardly changed the gap. DD-RSH-CAM's share of exact exchange falls from 100% at short range to 4% at long range, which is the inverse of the crystal's electronic permittivity, and is half way between at 0.4 Å.", "At each structure's end our DFT code searched for a lower electronic state, with the net spin free. The atoms were held in that search, so it can miss a state that is lower only once they have moved. For the states that count it found none more than 0.03 eV lower.", "With r²SCAN+rVV10, VASP also relaxed the states that are stable or nearly so in a larger supercell, of 95 atoms whose images lie 15.2 Å apart, and corrected them likewise. That changed their energies by −0.10 eV at 0. In that cell they and the perfect crystal were last relaxed with four k-points in place of one, which by itself changed their energies by up to 0.06 eV. DD-RSH-CAM wasn't run in that cell, and its energies at those charges are given the same changes. Any other charge takes the change of the nearest one that was repeated.", "The defect is neutral at every Fermi level, with no level found in the gap. No positive state was found to be stable in the gap (though the crossing (+2/0) lies only 0.34 eV inside the valence band). No negative state was found to be stable in the gap (though the crossing (0/−2) lies only 0.48 eV inside the conduction band).", "Counting from the valence-band top, the study from r²SCAN+rVV10's energies, in HSE06's gap of 0.8 eV, has no level in the gap.", "At a charge of 0, it has 3 Bi at 2.77 Å, where Te had 3 Bi at 3.06 Å, and lies 0.5 Å off the site.", "At a charge of +2 it can rearrange, but the best such structure that was found misses being stable by 0.67 eV where it comes nearest: it has 1 Te at 2.42 Å and 2 Bi at 2.96 to 3.04 Å, where Te had 3 Bi at 3.06 Å (of which 1 Bi is now 4.11 Å away), and lies 0.8 Å off the site, and one Te atom has moved 0.8 Å towards the defect's site.", "The defect's own relaxation in DD-RSH-CAM gained 0.01 eV at +2, 0.01 eV at 0 and 0.01 eV at −2."]}, "run_times": ["HSE06 single point, with a search for lower states, in our DFT code (50 atoms): 195 s on 8 vCPUs (AMD EPYC).", "HSE06 relaxation, with a search for lower states, in our DFT code (50 atoms): 16 s on one H200.", "HSE06 band edges of the host in our DFT code, 2 runs (5 atoms): 8 to 13 s each on 16 vCPUs (AMD EPYC, Intel Xeon).", "HSE06 relaxation of the host's own cell in our DFT code (5 atoms): 56 s on 8 vCPUs (Intel Xeon).", "HSE06 relaxation, with a search for lower states, in our DFT code, 3 runs (50 atoms): 361 to 782 s each on 8 vCPUs (AMD EPYC, Intel Xeon).", "DD-RSH-CAM single point, with a search for lower states, in our DFT code (50 atoms): 228 s on 8 vCPUs (AMD EPYC).", "DD-RSH-CAM relaxation, with a search for lower states, in our DFT code, 4 runs (50 atoms): 136 to 833 s each on 8 vCPUs (AMD EPYC, Intel Xeon).", "DD-RSH-CAM band edges of the host in our DFT code (5 atoms): 8 s on 16 vCPUs (AMD EPYC).", "DD-RSH-CAM relaxation of the host's own cell in our DFT code (5 atoms): 15 s on 8 vCPUs (AMD EPYC).", "HSE06 single point of a reference in our DFT code, 2 runs (3 to 32 atoms): 22 to 44 s each on 8 vCPUs (AMD EPYC).", "r²SCAN+rVV10 single point, with a search for lower states, in our DFT code, 2 runs (50 atoms): 40 to 54 s each on 8 vCPUs (AMD EPYC).", "r²SCAN+rVV10 single point of a reference in our DFT code, 2 runs (3 to 32 atoms): 5 s each on 8 vCPUs (AMD EPYC)."]}